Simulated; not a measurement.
{"formula": "W2O3(PO4)2", "space_group": "Pnma", "property": "Bader charges", "method": {"name": "r²SCAN, with Bader's analysis of the density", "program": "our DFT code", "known_error": "In our tests on over 100 crystals, our DFT code's and VASP's mean charges of an element differed by 0.01 e in the median, and by about 0.3 e at most, in perchlorates, where our DFT code's match a calculation with all the electrons."}, "notes": ["Sites are numbered by element in the order of the structure's list, and are given only where an element's atoms differ by 0.05 e or more.", "A Bader charge is not an oxidation state: in a salt it's usually smaller, and in an alloy it also counts how the atoms share the space.", "Our own script averages the atoms' charges, and gives any maximum of the density on a bond between two like atoms of a non-metal or metalloid to those atoms.", "The values leave out spin–orbit coupling.", "The remaining notes are on the crystal's structure and ground state.", "The gap in r²SCAN is typically 20 to 30% too narrow, by our tests."], "values": {"mean_charges_e": {"W": 3.18, "P": 3.92, "O": -1.29}, "charges_of_unlike_sites_e": {"O1": -0.79, "O2": -1.51, "O3": -1.1, "O4": -1.46, "O5": -1.5, "O6": -1.45, "O7": -0.79, "O8": -1.4, "O9": -1.4}, "mean_basin_volumes_Å3": {"W": 9.0, "P": 2.7, "O": 15.8}}, "structure": {"cell": {"a": 15.841, "b": 6.256, "c": 8.019}, "sites": [["W", "4c", 0.0606, 0.25, 0.2356], ["W", "4c", 0.1975, 0.25, 0.597], ["P", "4c", 0.2449, 0.25, 0.003], ["P", "4c", 0.4153, 0.25, 0.5915], ["O", "4c", 0.1043, 0.25, 0.6985], ["O", "4c", 0.1525, 0.25, 0.0399], ["O", "4c", 0.157, 0.25, 0.376], ["O", "4c", 0.2617, 0.25, 0.8148], ["O", "4c", 0.3278, 0.25, 0.5176], ["O", "4c", 0.4813, 0.25, 0.453], ["O", "4c", 0.4881, 0.25, 0.1097], ["O", "8d", 0.0683, 0.5556, 0.206], ["O", "8d", 0.2095, 0.556, 0.5818]], "relaxed_in": "r²SCAN", "starting_structure": "a calculated one from the Materials Project"}, "ground_state": {"method": "r²SCAN", "program": "our DFT code", "energy_above_hull_meV_per_atom": 0, "magnetic_order": "none"}, "run_times": {"this_property": ["Our DFT code, r²SCAN single point with Bader charges (60 atoms, 48 k-points): 54 s on 16 vCPUs (AMD EPYC)."]}}